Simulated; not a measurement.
{"formula": "BeSeO3·H2O", "space_group": "P2_12_12_1", "property": "point defect", "of": {"defect": "S on O's site", "site": ["O", "4a", 0.21, 0.8302, 0.8841]}, "method": {"name": "r²SCAN supercell at one k-point, searched from several starting structures in PBEsol, relaxed in VASP, given its energies by single points in our DFT code, corrected for its size, and set against HSE06's band edges", "program": "VASP 6.6.1 for the supercells' structures, with our DFT code for their energies, our DFT code for the band edges and the permittivity, and pydefect 0.10.1 for the correction", "known_error": "This sort of defect wasn't checked systematically, but donors' levels deeper than 0.1 eV were 0.4 eV from measured ones on average, and anion vacancies' 0.6 eV, and localised holes were up to 0.8 eV too deep; formation energies were 0.5 eV off for Schottky and Frenkel pairs, nearly all in halides, and a like calculation of neutral oxygen vacancies was 0.8 eV off. All those tests but the oxygen vacancies' had VASP's energies for the supercells, and not our DFT code's. The cells weren't relaxed again in our DFT code, which would usually change the energies only slightly. A capture's relaxation and emission peak are more sensitive to that."}, "notes": ["H₂ and O₂ are taken as no richer than at 1000 K and 1 bar, and all else is at 0 K.", "The remaining notes are on the crystal's structure and ground state.", "The gap in r²SCAN is typically 20 to 30% too narrow, by our tests."], "caution": "Some of these results are doubtful; see the notes after them.", "values": {"host_band_gap_eV": 6.58, "stable_charges": [2, 1, 0, -1, -2], "transition_levels": [{"charges": "+2/+1", "above_valence_band_eV": null, "below_conduction_band_eV": null}, {"charges": "+1/0", "above_valence_band_eV": 1.47, "below_conduction_band_eV": 5.11, "kind": "hole localised at the defect"}, {"charges": "0/-1", "above_valence_band_eV": 5.22, "below_conduction_band_eV": 1.36}, {"charges": "-1/-2", "above_valence_band_eV": 5.72, "below_conduction_band_eV": 0.86}], "formation_energy_with_fermi_level_at_valence_band_top_eV": {"+2": 2.1, "+1": 2.67, "0": 4.15, "-1": 9.37, "-2": 15.09}, "formation_energy_with_fermi_level_in_mid_gap_eV": 4.15, "growth_for_these_energies": {"favours_the_defect": "most", "chemical_potentials_from_elements_at_0_K_eV": {"S": -2.3, "O": -1.21}, "in_equilibrium_with": ["elemental Se", "solid BeO from the Materials Project", "solid BeSO₄ from the Materials Project", "solid BeSO₄·4H₂O from the Materials Project"]}, "unpaired_electrons": {"+2": 0, "+1": 1, "0": 0, "-1": 1, "-2": 0}, "capture_of_a_carrier": {"charge_before": 1, "captures": "electron", "zero_phonon_line_eV": 5.11, "relaxation_energy_eV": 0.79, "mean_phonon_energy_meV": 93, "huang_rhys_factor": null, "classical_barrier_to_nonradiative_capture_eV": 5.9, "emission_peak_if_radiative_eV": 4.32, "emission_width_at_300_K_eV": 0.66}}, "structure": {"cell": {"a": 5.593, "b": 7.524, "c": 7.819}, "sites": [["Be", "4a", 0.114, 0.2383, 0.2323], ["H", "4a", 0.1325, 0.5918, 0.5588], ["H", "4a", 0.2269, 0.5381, 0.1845], ["Se", "4a", 0.2077, 0.0842, 0.5764], ["O", "4a", 0.091, 0.0874, 0.0836], ["O", "4a", 0.1614, 0.767, 0.2117], ["O", "4a", 0.21, 0.8302, 0.8841], ["O", "4a", 0.2336, 0.4152, 0.142]], "relaxed_in": "r²SCAN", "starting_structure": "a calculated one from the Materials Project"}, "ground_state": {"method": "r²SCAN", "program": "our DFT code", "energy_above_hull_meV_per_atom": 0, "magnetic_order": "none"}, "notes_on_the_results": {"notes": ["Charges from +2 to −2 were calculated, in a supercell of 128 atoms whose images lie 11.2 Å apart. There, at one mean-value k-point, away from Γ, VASP relaxed 21 defect structures with PBEsol, and then, with r²SCAN, the best at each charge that the defect held. A relaxation stops, often at its first step in the second functional, once it is predicted to gain under 4 meV more in the first or 8 meV in the second, and that gain is counted. One that runs out of steps may have up to 50 meV left. The size correction (after Kumagai and Oba) uses a static permittivity of 4.4 to 6.1 by axis. Of three sites it is on the one that is lowest at a charge of 0, by 0.24 and 0.96 eV in PBEsol. Its other charges were started only there, and on another site its levels may differ. Of the four sites that O has, only three were calculated.", "Aligned by the mean electrostatic potential, HSE06's valence-band top lies 0.70 eV below r²SCAN's, and its conduction-band bottom 0.45 eV above r²SCAN's, whose gap is 5.43 eV with the supercell's settings. Unless it is said below, a deep level stays put while those edges move, so its depth changes by that edge's shift.", "The formation energies and levels are from single points in our DFT code with r²SCAN, at the same k-point, on the structures that VASP relaxed: the perfect cell's and the defect's at charges of +2, +1, 0, −1 and −2, and also as the trapped hole distorts it. The elements' energies are our DFT code's too, as the chemical potentials are. The structures, the spins, the orbitals that decide which states count and the relaxation that follows a capture are VASP's. So are r²SCAN's own gap and band edges above, and the energy by which the perfect crystal traps a carrier, which therefore compares only roughly with the energies here.", "The level (+2/+1) isn't settled, since if the localised hole comes out too deep, it comes out too near the valence band. The crossing (+2/0) doesn't depend on that, and lies 1.02 eV above the valence-band top. At the level (+1/0) the hole is localised on a single S (one with 1 Be and 1 Se neighbours). Its energy is taken from the orbital that it empties, in the distorted cell with that orbital filled, since r²SCAN would spread it out, and moves with the valence-band top from r²SCAN to HSE06.", "At a charge of 0, it has 1 Be at 2.11 Å and 1 Se at 2.13 Å, where O had 1 Be at 1.63 Å and 1 Se at 1.70 Å, and lies 0.3 Å off the site. At a charge of −1, with one unpaired electron and 85% of the atoms' spin on one Se and one S, it has 1 Be at 2.02 Å, 1 H at 2.50 Å and 1 Se at 2.56 Å, where O had 1 Be at 1.63 Å and 1 Se at 1.70 Å, and lies 0.6 Å off the site. At a charge of +2, it has 1 O at 1.66 Å, where O had 1 Be at 1.63 Å and 1 Se at 1.70 Å (of which 1 Be is now 2.29 Å away and 1 Se is now 2.31 Å away), and lies 0.9 Å off the site, and one Be atom has moved 0.8 Å away from the defect's site. At a charge of −2, it has 1 Be at 2.04 Å, 1 H at 2.30 Å and 2 Se at 2.42 to 2.46 Å, where O had 1 Be at 1.63 Å and 1 Se at 1.70 Å, and lies 1.3 Å off the site, and one Se atom has moved 0.8 Å off its site. At a charge of +1 the defect has the localised hole. 63% of its orbital is on one S, with 6% on one O nearby. The S's bond to Be, of 2.11 Å, lengthens by 0.11 Å, and its bond to Se, of 2.13 Å, lengthens by 0.09 Å.", "At a charge of +1 the defect can capture an electron from the conduction-band bottom, which frees 5.11 eV. The atoms then move, by 2.7 amu^½ Å in mass-weighted distance, and give 0.79 eV to phonons, so the emission peaks at 4.32 eV. Of that relaxation, 0.31 eV is the correction for the cell's size, mostly for the ions' polarisation beyond it. The motion and its forces are only those within the cell. By the forces that set off that motion, the phonons' mean energy is 93 meV, and so the Huang–Rhys factor is 8.5. That makes the band 0.64 eV wide at half its height in the cold, and 0.66 eV at 300 K. The two states' parabolas cross 5.9 eV up, which is the classical barrier to capture without light. Any error in HSE06's gap passes into these energies. Stiff modes rule the phonons' mean energy, and far softer ones the atoms' motion, so that Huang–Rhys factor can't be trusted. The electron is taken from its band's edge, though by this method it first traps itself in this crystal, by 1.43 eV, which would lower the zero-phonon line by as much. In our tests in GaN, this method's emission peaks were 0.15 to 0.9 eV too low.", "By this method a hole also traps itself in the perfect crystal, by 0.72 eV, so no more than the rest of its depth binds it to the defect.", "These numbers aren't settled, and are only for information. Counted from the valence-band top, the runs put the level (+2/+1) at 0.57 eV.", "The charge +1 may not be stable, since its hole moves with a band edge that may lie far beyond HSE06's. By this method, the last electron at a charge of −1 and −2 is bound hardly more deeply, if at all, than one that traps itself in the perfect crystal, which gains 1.43 eV with its self-interaction avoided. So it may belong or pass to the host, and those charges may not be stable. An electron that might trap itself beside it wasn't sought. Only the nearest neighbours are listed, so longer bonds may be left out. HSE06 often makes so wide a gap too narrow, by a few tenths of an eV or, in the widest, by over 2 eV, so levels may lie further from one edge or both than is given, and one just inside the true gap may be missed. The edges' error also passes into the formation energies of charged states, and of those with a shallow or localised carrier."]}, "run_times": {"this_property": ["Our DFT code, r²SCAN single point (32 atoms, 36 k-points): 30 s on 4 vCPUs (Intel Xeon).", "Our DFT code, HSE06 single point with band energies (32 atoms, 16 k-points, bands at 1 k-point): 62 s on 16 vCPUs (AMD EPYC).", "Our DFT code, r²SCAN single point with band energies (32 atoms, 54 k-points, bands at 4 k-points): 25 s on 4 vCPUs (AMD EPYC).", "Our DFT code, r²SCAN DFPT Γ-point phonons, permittivity and Born charges with their ground state (32 atoms, 36 k-points, further k-points of its own for the field's response): 80 s on 16 vCPUs (AMD EPYC).", "pydefect, finite-size charge corrections, 25 runs: 2 to 9 s each on 4 vCPUs (AMD EPYC), summing to 86 s.", "Our DFT code, r²SCAN single point, 7 runs (128 atoms, 1 k-point): from 67 s to 2.2 min (spin-polarised, charged cell) on 4 vCPUs (Intel Xeon), summing to 10 min.", "Our DFT code, r²SCAN single point with band energies (32 atoms, 54 k-points, bands at 14 k-points): 57 s on 4 vCPUs (Intel Xeon).", "Its runs, timed or not, include those on the perfect crystal, and any on an element, but not those behind its hull of competing phases."]}}